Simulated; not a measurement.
{"formula": "MnV(P2O7)2", "space_group": "P1", "property": "electric field gradients and quadrupole couplings", "method": {"name": "r²SCAN+U (U = 1.7 eV on Mn and 1 eV on V)", "program": "dft", "known_error": "In our tests on 74 crystals, none a known magnet or with a U, 83 quadrupole couplings lay typically 10% from the measured ones, but small ones can be far off, and in four salts with nearly degenerate d orbitals Fe's Mössbauer splittings were mostly 1.6 to 3 times too large."}, "notes": ["The gradients are for atoms at rest. Vzz is the tensor's principal value of largest size. A coupling is the size of eQVzz/h, for the isotope's tabulated quadrupole moment Q (Stone, IAEA, INDC(NDS)-0833, 2021). A site's number counts its element's sites in the structure's order.", "The gradients are those of the magnetic state, whose order, uneven filling of the orbitals or slight distortion can give a site a gradient or an asymmetry that the structure's symmetry forbids. Where it makes a site's atoms differ, the largest is given. An NQR line leaves out the hyperfine field of that order, which would split it.", "The remaining notes are on the crystal's structure and ground state.", "In our tests on oxides, the gap in r²SCAN with a U missed measured ones by 0.5 eV on average, and was about as often too wide as too narrow.", "r²SCAN+U can choose the wrong magnetic order, or give one to a crystal that really has none."], "caution": "The crystal's structure or ground state is in some doubt; see the notes after the results.", "structure": {"cell": {"a": 4.759, "b": 6.994, "c": 7.987, "alpha": 87.37, "beta": 88.47, "gamma": 73.11}, "sites": [["Mn", "1a", -0.0026, 0.0016, 0.0017], ["V", "1a", 0.4259, 0.544, 0.5021], ["P", "1a", 0.4498, 0.1571, 0.7668], ["P", "1a", 0.6073, 0.765, 0.1802], ["P", "1a", 0.8171, 0.7675, 0.6909], ["P", "1a", 0.9941, 0.3765, 0.2733], ["O", "1a", 0.0558, 0.7126, 0.5534], ["O", "1a", 0.0872, 0.1865, 0.1863], ["O", "1a", 0.1675, 0.1089, 0.811], ["O", "1a", 0.2546, 0.4458, 0.3284], ["O", "1a", 0.3701, 0.8104, 0.0524], ["O", "1a", 0.3796, 0.3482, 0.6524], ["O", "1a", 0.4836, 0.7443, 0.3599], ["O", "1a", 0.603, 0.6417, 0.672], ["O", "1a", 0.6279, 0.1717, 0.9162], ["O", "1a", 0.6363, 0.9933, 0.6412], ["O", "1a", 0.7892, 0.38, 0.4287], ["O", "1a", 0.7975, 0.9033, 0.1836], ["O", "1a", 0.8081, 0.5437, 0.1454], ["O", "1a", 0.9334, 0.7574, 0.8618]], "relaxed_in": "r²SCAN+U (U = 1.7 eV on Mn and 1 eV on V)", "starting_structure": "a calculated one from the Materials Project"}, "values": {"sites": {"Mn": {"Vzz_1e21_V_per_m2": -6.28, "asymmetry": 0.24, "isotope": "55Mn", "quadrupole_coupling_size_MHz": 50.1, "highest_NQR_line_MHz": 14.9}, "V": {"Vzz_1e21_V_per_m2": -1.4, "asymmetry": 0.66, "Vzz_axis": "at 25° to its shortest bond (to O)", "isotope": "51V", "quadrupole_coupling_size_MHz": 1.76, "highest_NQR_line_MHz": 0.36}, "P1": {"Vzz_1e21_V_per_m2": 4.61, "asymmetry": 0.68}, "P2": {"Vzz_1e21_V_per_m2": 5.59, "asymmetry": 0.61}, "P3": {"Vzz_1e21_V_per_m2": -5.21, "asymmetry": 0.74}, "P4": {"Vzz_1e21_V_per_m2": -5.62, "asymmetry": 0.7}, "O1": {"Vzz_1e21_V_per_m2": 9.84, "asymmetry": 0.06, "isotope": "17O", "quadrupole_coupling_size_MHz": 6.09, "highest_NQR_line_MHz": 1.83}, "O2": {"Vzz_1e21_V_per_m2": 9.0, "asymmetry": 0.11, "isotope": "17O", "quadrupole_coupling_size_MHz": 5.57, "highest_NQR_line_MHz": 1.67}, "O3": {"Vzz_1e21_V_per_m2": 10.2, "asymmetry": 0.24, "isotope": "17O", "quadrupole_coupling_size_MHz": 6.3, "highest_NQR_line_MHz": 1.87}, "O4": {"Vzz_1e21_V_per_m2": 10.2, "asymmetry": 0.13, "isotope": "17O", "quadrupole_coupling_size_MHz": 6.34, "highest_NQR_line_MHz": 1.89}, "O5": {"Vzz_1e21_V_per_m2": 10.1, "asymmetry": 0.31, "isotope": "17O", "quadrupole_coupling_size_MHz": 6.28, "highest_NQR_line_MHz": 1.85}, "O6": {"Vzz_1e21_V_per_m2": 9.9, "asymmetry": 0.07, "isotope": "17O", "quadrupole_coupling_size_MHz": 6.13, "highest_NQR_line_MHz": 1.84}, "O7": {"Vzz_1e21_V_per_m2": 9.27, "asymmetry": 0.21, "isotope": "17O", "quadrupole_coupling_size_MHz": 5.74, "highest_NQR_line_MHz": 1.71}, "O8": {"Vzz_1e21_V_per_m2": 9.69, "asymmetry": 0.09, "isotope": "17O", "quadrupole_coupling_size_MHz": 6.0, "highest_NQR_line_MHz": 1.8}, "O9": {"Vzz_1e21_V_per_m2": 10.2, "asymmetry": 0.53, "isotope": "17O", "quadrupole_coupling_size_MHz": 6.29, "highest_NQR_line_MHz": 1.8}, "O10": {"Vzz_1e21_V_per_m2": 13.0, "asymmetry": 0.5, "isotope": "17O", "quadrupole_coupling_size_MHz": 8.03, "highest_NQR_line_MHz": 2.3}, "O11": {"Vzz_1e21_V_per_m2": 9.45, "asymmetry": 0.24, "isotope": "17O", "quadrupole_coupling_size_MHz": 5.85, "highest_NQR_line_MHz": 1.74}, "O12": {"Vzz_1e21_V_per_m2": 9.74, "asymmetry": 0.5, "isotope": "17O", "quadrupole_coupling_size_MHz": 6.03, "highest_NQR_line_MHz": 1.73}, "O13": {"Vzz_1e21_V_per_m2": 12.9, "asymmetry": 0.49, "isotope": "17O", "quadrupole_coupling_size_MHz": 7.97, "highest_NQR_line_MHz": 2.29}, "O14": {"Vzz_1e21_V_per_m2": 7.95, "asymmetry": 0.18, "isotope": "17O", "quadrupole_coupling_size_MHz": 4.92, "highest_NQR_line_MHz": 1.47}}}, "ground_state": {"method": "r²SCAN+U", "program": "dft", "energy_above_hull_meV_per_atom": 28, "magnetic_order": "ferromagnetic", "kind_of_order_is_decided_in_this_method": false}, "notes_on_the_results": {"notes": ["By Löwdin's projections, V's d orbitals hold 3.03 electrons, and dxy + dx²−y² − (dxz + dyz)/2 − dz² is −0.03, with z along the axis of Vzz. These counts move charge from anions to cations, so they compare only between sites with like neighbours, and to about 0.03 electron. A positive imbalance makes Vzz more positive, but uneven p orbitals, which aren't counted, often outweigh it.", "The remaining notes are on the crystal's structure and ground state.", "The magnetic order is undecided, since the lowest states are too close to rank with confidence.", "The gap depends on the order: in r²SCAN+U and on the same k-points, another state, with opposed spins and no net moment, has a gap that is 0.06 eV wider.", "The electrons with a U may settle in several states, and this is the lowest that a search found in this cell."]}, "run_times": {"this_property": ["r²SCAN+U single point with electric field gradients (20 atoms, 192 k-points, spin-polarised): 2.6 min on 16 vCPUs (AMD EPYC).", "r²SCAN+U single point (20 atoms, 192 k-points, spin-polarised): 1.8 min on 16 vCPUs (AMD EPYC).", "Together these used 71 vCPU-minutes."]}}